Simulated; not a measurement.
{"film": "amorphous In₂O₃", "defect": "an oxygen vacancy", "method": "Plane-wave PAW DFT in VASP 6.6.1, with the potentials In_d, Ga_d_GW, Zn, O and H, at 450 eV, in a periodic amorphous cell of about 72 metal atoms, made self-consistent at the one k-point (¼, ¼, ¼). Each run begins with a rough one in PBEsol, which in a charged cell gives a BRMIX warning, as it starts from neutral atoms. Every run is a single point at a structure that r²SCAN relaxed in our DFT code, in a cell that a learned potential had quenched. A defect's structure is a minimum from a search about one site. It needn't be the lowest there, nor its charge the stable one. The cell has one defect for about 100 O, and a uniform background cancels any charge. Its O are matched to the perfect film's by the least movement, which also names any vacant site, and a distance from the defect is from the nearest of that site and its H. r²SCAN and LAK are meta-GGAs, and HSE06 is a screened hybrid. A quadrupole coupling, as NMR sees it, is C_Q = eQV_zz/h, where V_zz is the largest principal value in size of the electric field gradient at the nucleus, with the atoms at rest and no spin. η is that tensor's asymmetry, from 0 to 1, and near 1 the sign of C_Q means little. Q is 2.85783 for ²H, −25.58 for ¹⁷O, 772 for ¹¹⁵In, 107 for ⁷¹Ga and 122 for ⁶⁷Zn, in mb (Pyykkö, Mol. Phys. 116, 1328, 2018), the last good to 8%. The cores are frozen, so their polarisation is left out. The atoms described are any H, any hydroxyl's O, the nearest metal to any H on metal and, where electrons are trapped, the nearby metal or pair of metals whose spheres gain most s electrons in r²SCAN. Beside an H, those must also match the metals that hold the electrons in our DFT code. If that leaves no O or no metal, the most changed one is added, which is that within 4 Å whose 1s level the defect moves most, up or down. In, Ga and Zn count as bonded to O within 2.65, 2.35 and 2.5 Å, and to H within 2.45, 2.2 and 2.25, and H to O within 1.3.", "film's_making": "The film is modelled by 7 cubic, periodic and stoichiometric cells of 180 atoms, with no surface and no hydrogen of their own. A learned potential cooled each from a melt, at 30 K/ps from 1,900 to 700 K, at no pressure. Most compositions were cooled more slowly, but those like this one then tend to crystallise. 5 more of this film's cells were dropped for beginning to crystallise. r²SCAN relaxed the cells to zero pressure, though a cube keeps a shear stress of about 1 GPa, and aged them: it put a vacancy (neutral, and +2) or a proton at each O, or a hydride beside each metal atom, relaxed, undid that and relaxed again, and kept any form that was over 0.04 eV lower with no O–O or metal–metal bond. A wider search can still find lower ones. A sputtered or ALD film isn't made so, and its structure may differ.", "known_errors": "Against PySCF's r²SCAN with all electrons in 11 small molecules, the gradients at In, Ga and Zn were on average 10 to 12% too small with the usual potentials, and 2 to 4% with semicore ones, which free the next s and p shells. With either they were about 4% too small at O, and 3% too large at H. In four cells of amorphous InGaZnO₄, semicore potentials raised In's by 10%, Ga's by 9% and Zn's by 4%. No value here is corrected for that. In five defects' cells with the usual potentials, a cutoff of 600 eV or four k-points moved an element's in r²SCAN by under 1% on average. No larger cell was tried, and no second code has repeated a film.", "lab_check": "Against seven measured couplings of Zn, Ga and O in crystalline oxides and hydroxides, r²SCAN's median miss was 20%, which misses our bar of 15%, LAK's 20% and HSE06's 18%. r²SCAN's were 20 to 26% too small at three Ga, 43% at the one Zn, and up to 17% too large at three O. With semicore potentials, which we tried afterwards, its median miss was 18%. We found none at In or H, or in a film.", "series": "Quadrupole couplings: oxygen vacancies in amorphous In₂O₃", "cell": {"name": "cell 3, site 75", "atoms_with_no_defect": "In72 O108", "side_Å": 13.46, "film's_density_g/cm³": 6.77}, "charge": "+2", "metals_about_the_vacant_site_in_the_perfect_film": "In4", "atoms_within_4_Å_of_the_defect_or_described_below,_by_their_numbers_in_this_cell,_xyz_in_Å": "the vacant site: 0.00 0.00 0.00; O 173: 0.37 -0.93 1.09; In 34: 1.65 0.72 1.25; In 50: -1.47 -0.33 1.77; In 6: 0.58 -2.16 -0.70; O 113: 2.33 -0.98 -0.70; O 88: -2.04 1.42 0.85; In 4: 1.67 0.54 -2.00; O 128: 0.24 -1.00 -2.58; O 131: 2.11 1.84 -0.38; O 97: 0.38 1.74 2.56; O 110: -1.64 1.56 -2.37; O 150: -1.15 -3.08 -0.40; In 57: -0.96 3.15 1.43; In 62: -3.18 1.39 -0.96; O 109: -3.10 -1.50 1.08; O 175: -3.13 -0.70 -2.00; In 58: -1.69 -0.25 -3.44; O 163: 3.36 -0.25 2.07", "about_this_form": ["The film doesn't go back once this defect is undone, so its changes include a lasting rearrangement."], "nuclei": [{"nucleus": "¹⁷O of atom 163", "is": "the most changed O within 4 Å", "neighbours_(and_how_many_O_each_metal_has)": "In at 2.07 Å (4 O), In at 2.13 Å (4 O), In at 2.26 Å (5 O), In at 2.29 Å (5 O)", "from_the_defect_Å": 3.95, "in_the_perfect_film": "In at 2.08 Å (5 O), In at 2.14 Å (5 O), In at 2.23 Å (5 O), In at 2.26 Å (6 O)", "moved_from_there_Å": 0.21, "in_the_perfect_film_in_r²SCAN": {"C_Q_MHz": 1.64, "η": 0.85}, "C_Q_MHz": {"r²SCAN": 2.31, "LAK": 2.17, "HSE06": 2.44}, "η": {"r²SCAN": 0.82, "LAK": 0.84, "HSE06": 0.79}}, {"nucleus": "¹¹⁵In of atom 50", "is": "the most changed metal within 4 Å", "neighbours": "O at 2.03, 2.05, 2.06 and 2.12 Å; nearest metal In at 3.33 Å", "from_the_defect_Å": 2.32, "in_the_perfect_film": "O at 2.04, 2.05, 2.09 and 2.14 Å; nearest metal In at 3.18 Å", "moved_from_there_Å": 0.53, "in_the_perfect_film_in_r²SCAN": {"C_Q_MHz": -207, "η": 0.61}, "C_Q_MHz": {"r²SCAN": 167, "LAK": 165, "HSE06": 175}, "η": {"r²SCAN": 0.24, "LAK": 0.24, "HSE06": 0.24}}], "other_atoms_within_4_Å": {"columns": "the atom (and its neighbours), its distance from the defect in Å, C_Q in MHz in the perfect film in r²SCAN, the same here in r²SCAN, LAK and HSE06, and η here in r²SCAN", "rows": ["O 173 (In3, was In4) 1.48 -2.14 3.33 2.92 3.66 0.03", "In 34 (4 O, was 5 O) 2.19 -147 -193 -190 -206 0.96", "In 6 (5 O) 2.34 307 -377 -375 -399 0.45", "O 113 (In3) 2.62 1.33 2.03 1.88 2.15 0.78", "O 88 (In3) 2.63 5.06 5.14 4.60 5.53 0.19", "In 4 (5 O, was 6 O) 2.66 279 350 345 368 0.56", "O 128 (In4, was In3) 2.77 4.19 -1.20 -1.13 -1.30 0.52", "O 131 (In3, was In4) 2.83 -3.68 5.42 5.13 5.63 0.47", "O 97 (In3) 3.12 5.42 4.62 4.37 4.83 0.41", "O 110 (In3) 3.28 5.88 4.98 4.44 5.34 0.66", "O 150 (In3) 3.32 5.12 5.00 4.56 5.29 0.47", "In 57 (5 O) 3.59 -255 -198 -195 -208 0.32", "In 62 (5 O, was 4 O) 3.60 -306 -204 -202 -215 0.61", "O 109 (In4) 3.61 -1.67 2.01 1.92 2.10 0.88", "O 175 (In4, was In3) 3.78 1.87 2.22 2.00 2.41 0.80", "In 58 (6 O, was 5 O) 3.84 -168 -190 -189 -201 0.99"]}, "run_times": ["r²SCAN ground state, with core levels and field gradients, in VASP, 2 runs (179 to 180 atoms): 461 to 607 s each on 16 vCPUs (Intel Xeon).", "LAK ground state, with core levels and field gradients, in VASP (179 atoms): 656 s on 16 vCPUs (AMD EPYC).", "HSE06 ground state, with core levels and field gradients, in VASP (179 atoms): 2,635 s on 16 vCPUs (AMD EPYC)."]}